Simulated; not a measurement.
{"formula": "Na3Pu3SnSe8", "space_group": "R-3m", "property": "Bader charges", "method": {"name": "r²SCAN+rVV10, with Bader's analysis of the density", "program": "our DFT code", "known_error": "In our tests on over 100 crystals, our DFT code's and VASP's mean charges of an element differed by 0.01 e in the median, and by about 0.3 e at most, in perchlorates, where our DFT code's match a calculation with all the electrons."}, "notes": ["Sites are numbered by element in the order of the structure's list, and are given only where an element's atoms differ by 0.05 e or more.", "A Bader charge is not an oxidation state: in a salt it's usually smaller, and in an alloy it also counts how the atoms share the space.", "Our own script averages the atoms' charges, and gives any maximum of the density on a bond between two like atoms of a non-metal or metalloid to those atoms.", "Electrons between the atoms, as in an electride, count as an atom's unless the density has a maximum there.", "The values leave out spin–orbit coupling.", "The remaining notes are on the crystal's structure and ground state.", "A partly filled 5f shell has several states in r²SCAN, and a calculation can end in one that is up to 0.1 eV per atom above the lowest, with another gap and another ranking of the magnetic orders.", "r²SCAN puts the filled 5f levels of plutonium too high and the empty ones too low, which can close a gap, and then makes its magnetic order unreliable.", "r²SCAN+rVV10 can give a metal moments that are too large, or that the real one lacks, and can choose the wrong order."], "caution": "The crystal's structure or ground state is in some doubt; see the notes after the results.", "values": {"mean_charges_e": {"Na": 0.86, "Pu": 1.75, "Sn": 1.29, "Se": -1.14}, "charges_of_unlike_sites_e": {"Se1": -1.27, "Se2": -1.1}, "mean_basin_volumes_Å3": {"Na": 9.6, "Pu": 21.4, "Sn": 18.1, "Se": 37.2}}, "structure": {"cell": {"a": 8.333, "c": 20.493}, "sites": [["Na", "9d", 0.5, 0, 0.5], ["Pu", "9e", 0.5, 0, 0], ["Sn", "3a", 0, 0, 0], ["Se", "6c", 0, 0, 0.2541], ["Se", "18h", 0.1593, 0.8407, 0.0758]], "relaxed_in": "r²SCAN+rVV10", "starting_structure": "a calculated one from the Alexandria database"}, "ground_state": {"method": "r²SCAN+rVV10", "program": "our DFT code", "energy_above_hull_meV_per_atom": 25, "magnetic_order": "ferromagnetic", "kind_of_order_is_decided_in_this_method": false}, "notes_on_the_results": {"notes": ["The remaining notes are on the crystal's structure and ground state.", "The ground state's moments on plutonium are the spins alone, without the orbital moments that spin–orbit coupling brings. The real moments on plutonium, and their order, may be quite different, or they may vanish.", "The magnetic order is undecided, since the lowest states are too close to rank with confidence.", "Spin–orbit coupling takes the ground state's density of states at the Fermi level from 0.43 to 0.54 per eV per atom."]}, "run_times": {"this_property": ["Our DFT code, r²SCAN+rVV10 single point with Bader charges (15 atoms, 6×6×6 k-mesh, spin-polarised): 2.0 min on 16 vCPUs (Intel Xeon)."]}}